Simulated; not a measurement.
{"formula": "LuTaO4", "space_group": "I4_1/a", "property": "infrared spectrum", "method": {"name": "r²SCAN, from the harmonic vibrations at Γ and the Born charges", "program": "dft", "known_error": "In our tests of r²SCAN on 200 measured infrared and Raman lines of 41 crystals, half of the frequencies were within 1.6% and nine in ten within 7%, soft ones worst, but no intensity was compared with a measurement."}, "notes": ["By symmetry, the optical modes are 3Ag + 5Bg + 5Eg, seen in Raman spectra alone; 4Au + 4Eu, seen in infrared spectra alone; and 3Bu, seen in neither.", "Only a few kinds of bond are examined in naming a mode's motion, so it may also stretch others.", "The lines are at their harmonic, transverse frequencies. Stability away from Γ wasn't calculated. Intensities are areas, averaged over directions and for a mole of the formula as it's written. A relative one has the largest as 100, and is null where symmetry forbids the line. Brackets give the direction of the field that is absorbed. Only the main shares of the kinetic energy are given.", "The values leave out spin–orbit coupling.", "The remaining notes are on the crystal's structure and ground state.", "In a wide-gap oxide of Ti, V, Nb, Ta, Mo or W, the gap in r²SCAN is typically 0 to 15% below the measured edge of absorption, by our tests."], "structure": {"origin_choice": 2, "cell": {"a": 5.134, "c": 10.794}, "sites": [["Lu", "4a", 0, 0.25, 0.125], ["Ta", "4b", 0, 0.25, 0.625], ["O", "16f", 0.1848, 0.0007, 0.2834]], "relaxed_in": "r²SCAN", "starting_structure": "a guess, made by putting other elements into another crystal's structure, and relaxing or resizing it with learned potentials"}, "values": {"infrared_active_lines": 8, "strongest_line_cm-1": 637, "its_intensity_km_per_mol": 2486, "total_intensity_km_per_mol": 5499, "highest_polar_longitudinal_frequency_cm-1": 807, "lines": [{"frequency_cm-1": 81, "symmetry": "Bg", "relative_intensity": null, "raman_active": true, "kinetic_energy": "Ta 69%, Lu 17%", "motion": "shifts TaO₄ groups"}, {"frequency_cm-1": 103, "symmetry": "Au (∥ c)", "relative_intensity": 0, "raman_active": false, "kinetic_energy": "Ta 46%, Lu 35%, O 19%"}, {"frequency_cm-1": 111, "symmetry": "Eu (⊥ c)", "relative_intensity": 16, "raman_active": false, "kinetic_energy": "O 81%, Ta 17%", "motion": "bends TaO₄ groups"}, {"frequency_cm-1": 113, "symmetry": "Eg", "relative_intensity": null, "raman_active": true, "kinetic_energy": "Lu 64%, Ta 33%"}, {"frequency_cm-1": 159, "symmetry": "Eg", "relative_intensity": null, "raman_active": true, "kinetic_energy": "Ta 54%, Lu 35%", "motion": "shifts TaO₄ groups"}, {"frequency_cm-1": 162, "symmetry": "Bg", "relative_intensity": null, "raman_active": true, "kinetic_energy": "Lu 82%"}, {"frequency_cm-1": 170, "symmetry": "Eu (⊥ c)", "relative_intensity": 17, "raman_active": false, "kinetic_energy": "Lu 56%, Ta 26%, O 19%"}, {"frequency_cm-1": 198, "symmetry": "Au (∥ c)", "relative_intensity": 18, "raman_active": false, "kinetic_energy": "O 77%, Lu 23%", "motion": "bends TaO₄ groups"}, {"frequency_cm-1": 238, "symmetry": "Ag", "relative_intensity": null, "raman_active": true, "kinetic_energy": "O 100%", "motion": "turns TaO₄ groups"}, {"frequency_cm-1": 277, "symmetry": "Bu", "relative_intensity": null, "raman_active": false, "kinetic_energy": "O 100%", "motion": "turns TaO₄ groups"}, {"frequency_cm-1": 324, "symmetry": "Ag", "relative_intensity": null, "raman_active": true, "kinetic_energy": "O 100%", "motion": "bends TaO₄ groups"}, {"frequency_cm-1": 337, "symmetry": "Bg", "relative_intensity": null, "raman_active": true, "kinetic_energy": "O 89%", "motion": "bends TaO₄ groups"}, {"frequency_cm-1": 359, "symmetry": "Eu (⊥ c)", "relative_intensity": 23, "raman_active": false, "kinetic_energy": "O 96%", "motion": "turns TaO₄ groups"}, {"frequency_cm-1": 365, "symmetry": "Eg", "relative_intensity": null, "raman_active": true, "kinetic_energy": "O 93%", "motion": "turns TaO₄ groups"}, {"frequency_cm-1": 448, "symmetry": "Eg", "relative_intensity": null, "raman_active": true, "kinetic_energy": "O 99%", "motion": "bends TaO₄ groups"}, {"frequency_cm-1": 465, "symmetry": "Au (∥ c)", "relative_intensity": 18, "raman_active": false, "kinetic_energy": "O 94%", "motion": "bends TaO₄ groups"}, {"frequency_cm-1": 472, "symmetry": "Bg", "relative_intensity": null, "raman_active": true, "kinetic_energy": "O 99%", "motion": "bends TaO₄ groups"}, {"frequency_cm-1": 557, "symmetry": "Bu", "relative_intensity": null, "raman_active": false, "kinetic_energy": "O 100%", "motion": "bends TaO₄ groups"}, {"frequency_cm-1": 637, "symmetry": "Eu (⊥ c)", "relative_intensity": 100, "raman_active": false, "kinetic_energy": "O 88%", "motion": "stretches Ta–O antisymmetrically"}, {"frequency_cm-1": 657, "symmetry": "Au (∥ c)", "relative_intensity": 28, "raman_active": false, "kinetic_energy": "O 94%", "motion": "stretches Ta–O antisymmetrically"}, {"frequency_cm-1": 711, "symmetry": "Eg", "relative_intensity": null, "raman_active": true, "kinetic_energy": "O 93%", "motion": "stretches Ta–O antisymmetrically"}, {"frequency_cm-1": 722, "symmetry": "Bg", "relative_intensity": null, "raman_active": true, "kinetic_energy": "O 91%", "motion": "stretches Ta–O antisymmetrically"}, {"frequency_cm-1": 814, "symmetry": "Ag", "relative_intensity": null, "raman_active": true, "kinetic_energy": "O 100%", "motion": "stretches Ta–O symmetrically"}, {"frequency_cm-1": 816, "symmetry": "Bu", "relative_intensity": null, "raman_active": false, "kinetic_energy": "O 100%", "motion": "stretches Ta–O symmetrically"}]}, "ground_state": {"method": "r²SCAN", "program": "dft", "energy_above_hull_meV_per_atom": 14, "magnetic_order": "none"}, "notes_on_the_results": {"notes": ["The Born charges, as means over directions and each element's atoms, are 4.15 for Lu, 5.37 for Ta and −2.38 for O. A line's dipole needn't follow from the mean Born charges, since their principal values run from −3.65 to −1.63 for O.", "The remaining notes are on the crystal's structure and ground state.", "The crystal lies 14 meV per atom above another structure of this formula, one from the Materials Project in space group P2/c."]}, "run_times": {"this_property": ["r²SCAN DFPT Γ-point phonons, permittivity and Born charges with their ground state (12 atoms, 75 k-points, further k-points of its own for the field's response): 17 s on 16 vCPUs (AMD EPYC)."]}}